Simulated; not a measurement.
{"pair": "Al–Rh", "atomic_numbers": [13, 45], "series": ["Short-range repulsion between Al and another atom", "Short-range repulsion between Rh and another atom"], "about": "The energy of two neutral atoms as they're pushed together, over that of the separate atoms in the same method. It sets how an ion scatters and slows in plasma etching, sputtering and implantation. Each value is that of the lowest electronic state found with the nuclei at rest. A real collision can be too fast to stay in that state, and can eject electrons, and in a solid the neighbours change the last few eV.", "method": "All-electron calculations in PySCF, spin-unrestricted, with scalar relativity (spin-free X2C), Gaussian nuclei, density fitting and no spin–orbit coupling. The basis is Dyall's uncontracted all-electron triple-zeta one, to which we added even-tempered diffuse functions, and d and f functions in its gaps. It has no counterpoise correction. Of the functionals, r²SCAN is the main one, and only ωB97M-V has a term for dispersion.", "search": "At each distance r²SCAN searched the spins and the numbers of filled σ, π, δ and φ orbitals, in the like double-zeta basis, with real orbitals and the symmetry C2v. It moved one electron at a time, tried the neighbouring distances' configurations and orbitals, and tried opposite spins on the two atoms. The other methods ranked up to twelve of its configurations within 2 eV of its lowest, in that basis. Its own lowest few and each of theirs were then run in the triple-zeta basis, where each method gives its lowest. They all start from r²SCAN's orbitals, so they can miss a state that it puts higher or lacks, as where Hartree–Fock would part the two spins further, or slide into another of the same symmetry. No solution's stability was tested, so one may be a saddle point, and too high. For each free atom, up to eight within 2 eV were run in every method. A d-block atom was also run from every high-spin filling of its s and d orbitals, and of their hybrids. Under about 100 eV, Hartree–Fock then made a like search of its own for the pair, and gives the lower of its two results. MP2 and CCSD(T) weren't run on that search's states.", "correlated_methods": "CCSD(T) is unrestricted MP2 in the triple-zeta basis, plus the difference between CCSD(T) and MP2 in the double-zeta one, without its highest empty orbitals. For the pair it's the lowest over the configurations that are lowest in r²SCAN, ωB97M-V or MP2. A run with an amplitude over 0.6 has broken down, and isn't counted, for the pair or for an atom. CCSD(T) also needs the same Hartree–Fock determinant in both bases. So under 100 eV it isn't given where a jump in the difference between their MP2 correlation energies suggests otherwise, as at about 0.2% of points. MP2 and CCSD(T) correlate the outer 28 of the 58 electrons, and are given only at distances where a gap still lies between those and the rest. In MP2 tests of four heavy pairs that freeze shallow shells, that raised the repulsion by up to 4% at 20 to 110 eV, and by up to 16% at a few eV.", "formulas": "ZBL, Kr–C and Molière aren't calculations of this pair. They're the general screened Coulomb formulas that simulators of sputtering and implantation use, with the last two on Firsov's screening length, as in SDTrimSP's manual (Mutzke et al., report IPP 2019-02).", "numerical_checks": "A sample of 89 pairs was searched again, about twice as widely. Atoms with open d shells are the hardest to search, and there is one such atom in 39 of those pairs, and two in 14. Of the sample's 1845 distances, the second search was over 0.05 eV lower at 5 (at worst by 0.08 eV, for Mg–La at 2.2 Å, or 4% of its energy of 2.11 eV), and the first at 4 (at worst by 0.12 eV, for Br–Zr at 2 Å, or 7.1% of its energy of -1.67 eV). At 24 test geometries of 12 pairs, a much finer grid, exact integrals on the same density, and dropping fewer nearly dependent functions each moved r²SCAN's repulsion by at most 0.004 eV, and at most 0.7%.", "lab_check": "This sort of pair hasn't been checked against measurements, which we have only for pairs of noble gases. Pairs of noble gases missed our check against 26 curves of 14 pairs, which were fitted to the scattering of fast beams between 1954 and 1974, and mostly come from one review (Leonas, Sov. Phys. Usp. 15, 266 (1973)). At the middles of those curves, from 0.4 to 78 eV, r²SCAN's closest approach is off by a mean 5.4% (the mark was 5%, the signed mean is +3.7% and the worst 13%), CCSD(T)'s by 5.4% and the ZBL formula's by 9.7%. In its changes between pairs, of a mean 0.61 Å, r²SCAN is off by 21% (the mark was a third), with the right sign in 219 of the 222 over 0.1 Å.", "free_atoms_in_r²SCAN": {"Al": {"spin": 1, "highest_filled_level_eV": -3.33}, "Rh": {"spin": 3, "highest_filled_level_eV": -4.94, "spin_in_other_methods": {"LDA": 1, "MP2": 1}}}, "energies_eV": [{"distance_Å": 0.2, "r²SCAN": 10605.6, "LDA": 10587.5, "PBE0": 10602.3, "ωB97M-V": 10606.5, "Hartree–Fock": 10616.1, "MP2": 10611.5, "CCSD(T)": 10612.5, "ZBL": 10536.3, "Kr–C": 10379.7, "Molière": 10080.6}, {"distance_Å": 0.25, "r²SCAN": 6499.5, "LDA": 6484.9, "PBE0": 6496.9, "ωB97M-V": 6500.2, "Hartree–Fock": 6506.9, "MP2": 6502.7, "CCSD(T)": 6503.5, "ZBL": 6507.5, "Kr–C": 6465.6, "Molière": 6415.4}, {"distance_Å": 0.3, "r²SCAN": 4260.1, "LDA": 4247.2, "PBE0": 4258.1, "ωB97M-V": 4260.8, "Hartree–Fock": 4267.1, "MP2": 4262.6, "CCSD(T)": 4263.4, "ZBL": 4253.3, "Kr–C": 4261.9, "Molière": 4360.2}, {"distance_Å": 0.35, "r²SCAN": 2958.7, "LDA": 2947.0, "PBE0": 2957.3, "ωB97M-V": 2959.5, "Hartree–Fock": 2966.7, "MP2": 2961.3, "CCSD(T)": 2962.2, "ZBL": 2899.2, "Kr–C": 2924.1, "Molière": 3102.2}, {"distance_Å": 0.4, "r²SCAN": 2121.4, "LDA": 2111.3, "PBE0": 2120.3, "ωB97M-V": 2122.1, "Hartree–Fock": 2129.3, "MP2": 2123.4, "CCSD(T)": 2124.3, "ZBL": 2042.1, "Kr–C": 2068.1, "Molière": 2280.3}, {"distance_Å": 0.45, "r²SCAN": 1523.8, "LDA": 1515.6, "PBE0": 1522.7, "ωB97M-V": 1524.0, "Hartree–Fock": 1528.9, "MP2": 1524.0, "CCSD(T)": 1524.7, "ZBL": 1477.0, "Kr–C": 1498.6, "Molière": 1716.4}, {"distance_Å": 0.5, "r²SCAN": 1110.5, "LDA": 1104.0, "PBE0": 1109.9, "ωB97M-V": 1111.1, "Hartree–Fock": 1114.6, "MP2": 1110.4, "CCSD(T)": 1111.0, "ZBL": 1091.8, "Kr–C": 1108.0, "Molière": 1315.0}, {"distance_Å": 0.6, "r²SCAN": 630.7, "LDA": 625.5, "PBE0": 630.4, "ωB97M-V": 631.2, "Hartree–Fock": 635.0, "MP2": 630.7, "CCSD(T)": 631.3, "ZBL": 627.9, "Kr–C": 635.8, "Molière": 801.2}, {"distance_Å": 0.7, "r²SCAN": 381.1, "LDA": 376.9, "PBE0": 380.9, "ωB97M-V": 381.4, "Hartree–Fock": 384.8, "MP2": 381.1, "CCSD(T)": 381.7, "ZBL": 380.5, "Kr–C": 383.9, "Molière": 505.0}, {"distance_Å": 0.8, "r²SCAN": 238.8, "LDA": 235.1, "PBE0": 238.5, "ωB97M-V": 238.9, "Hartree–Fock": 242.1, "MP2": 238.6, "CCSD(T)": 239.2, "ZBL": 239.6, "Kr–C": 241.0, "Molière": 325.7}, {"distance_Å": 0.9, "r²SCAN": 150.9, "LDA": 147.6, "PBE0": 150.8, "ωB97M-V": 151.2, "Hartree–Fock": 154.4, "MP2": 150.6, "CCSD(T)": 151.3, "ZBL": 155.4, "Kr–C": 155.8, "Molière": 213.6}, {"distance_Å": 1.0, "r²SCAN": 94.4, "LDA": 91.34, "PBE0": 94.44, "ωB97M-V": 94.59, "Hartree–Fock": 97.9, "MP2": 93.79, "CCSD(T)": 94.61, "ZBL": 103.3, "Kr–C": 103.1, "Molière": 141.9}, {"distance_Å": 1.1, "r²SCAN": 57.68, "LDA": 54.94, "PBE0": 57.83, "ωB97M-V": 57.88, "Hartree–Fock": 61.9, "MP2": 56.82, "CCSD(T)": 57.86, "ZBL": 70.06, "Kr–C": 69.41, "Molière": 95.23}, {"distance_Å": 1.2, "r²SCAN": 34.55, "LDA": 32.19, "PBE0": 34.8, "ωB97M-V": 34.72, "Hartree–Fock": 38.85, "MP2": 33.53, "CCSD(T)": 34.68, "ZBL": 48.38, "Kr–C": 47.39, "Molière": 64.45}, {"distance_Å": 1.3, "r²SCAN": 20.21, "LDA": 18.11, "PBE0": 20.49, "ωB97M-V": 20.27, "Hartree–Fock": 24.31, "MP2": 19.13, "CCSD(T)": 20.3, "ZBL": 33.95, "Kr–C": 32.72, "Molière": 43.92}, {"distance_Å": 1.4, "r²SCAN": 11.26, "LDA": 9.337, "PBE0": 11.52, "ωB97M-V": 11.2, "Hartree–Fock": 15.18, "MP2": 10.12, "CCSD(T)": 11.31, "ZBL": 24.17, "Kr–C": 22.78, "Molière": 30.11}, {"distance_Å": 1.5, "r²SCAN": 5.604, "LDA": 3.801, "PBE0": 5.851, "ωB97M-V": 5.469, "Hartree–Fock": 9.444, "MP2": 4.403, "CCSD(T)": 5.618, "ZBL": 17.44, "Kr–C": 15.98, "Molière": 20.75}, {"distance_Å": 1.6, "r²SCAN": 2.014, "LDA": 0.282, "PBE0": 2.247, "ωB97M-V": 1.833, "Hartree–Fock": 5.848, "MP2": 0.741, "CCSD(T)": 1.999, "ZBL": 12.74, "Kr–C": 11.27, "Molière": 14.36}, {"distance_Å": 1.8, "r²SCAN": -1.646, "LDA": -3.298, "PBE0": -1.41, "ωB97M-V": -1.83, "Hartree–Fock": 1.76, "MP2": -3.071, "CCSD(T)": -1.703, "ZBL": 7.035, "Kr–C": 5.688, "Molière": 6.958}, {"distance_Å": 2.0, "r²SCAN": -2.858, "LDA": -4.46, "PBE0": -2.601, "ωB97M-V": -2.988, "Hartree–Fock": 0.216, "MP2": -4.453, "CCSD(T)": -2.956, "ZBL": 4.037, "Kr–C": 2.912, "Molière": 3.414}], "closest_approach": {"about": "The turning point of a head-on collision with that energy in the centre-of-mass frame, by interpolating each method's energies.", "values": [{"energy_eV": 1, "distance_Å": {"r²SCAN": 1.639, "LDA": 1.575, "PBE0": 1.649, "ωB97M-V": 1.632, "Hartree–Fock": 1.866, "MP2": 1.591, "CCSD(T)": 1.638, "ZBL": 2.556, "Kr–C": 2.326, "Molière": 2.351}, "formulas'_errors_in_%_of_r²SCAN's_distance": {"ZBL": 55.9, "Kr–C": 41.9, "Molière": 43.4}, "of_the_methods_but_Hartree–Fock": {"spread_in_%_of_r²SCAN's_distance": 4.5, "against_ZBL": "all stop the atoms closer together"}}, {"energy_eV": 3, "distance_Å": {"r²SCAN": 1.567, "LDA": 1.519, "PBE0": 1.575, "ωB97M-V": 1.562, "Hartree–Fock": 1.72, "MP2": 1.533, "CCSD(T)": 1.567, "ZBL": 2.112, "Kr–C": 1.991, "Molière": 2.037}, "formulas'_errors_in_%_of_r²SCAN's_distance": {"ZBL": 34.8, "Kr–C": 27.0, "Molière": 29.9}, "of_the_methods_but_Hartree–Fock": {"spread_in_%_of_r²SCAN's_distance": 3.5, "against_ZBL": "all stop the atoms closer together"}}, {"energy_eV": 10, "distance_Å": {"r²SCAN": 1.419, "LDA": 1.391, "PBE0": 1.423, "ωB97M-V": 1.418, "Hartree–Fock": 1.488, "MP2": 1.402, "CCSD(T)": 1.419, "ZBL": 1.68, "Kr–C": 1.635, "Molière": 1.699}, "formulas'_errors_in_%_of_r²SCAN's_distance": {"ZBL": 18.4, "Kr–C": 15.2, "Molière": 19.8}, "of_the_methods_but_Hartree–Fock": {"spread_in_%_of_r²SCAN's_distance": 2.3, "against_ZBL": "all stop the atoms closer together"}}, {"energy_eV": 30, "distance_Å": {"r²SCAN": 1.227, "LDA": 1.213, "PBE0": 1.229, "ωB97M-V": 1.228, "Hartree–Fock": 1.255, "MP2": 1.221, "CCSD(T)": 1.228, "ZBL": 1.336, "Kr–C": 1.324, "Molière": 1.401}, "formulas'_errors_in_%_of_r²SCAN's_distance": {"ZBL": 8.9, "Kr–C": 7.9, "Molière": 14.2}, "of_the_methods_but_Hartree–Fock": {"spread_in_%_of_r²SCAN's_distance": 1.3, "against_ZBL": "all stop the atoms closer together"}}, {"energy_eV": 100, "distance_Å": {"r²SCAN": 0.988, "LDA": 0.981, "PBE0": 0.988, "ωB97M-V": 0.988, "Hartree–Fock": 0.995, "MP2": 0.987, "CCSD(T)": 0.988, "ZBL": 1.008, "Kr–C": 1.008, "Molière": 1.088}, "formulas'_errors_in_%_of_r²SCAN's_distance": {"ZBL": 2.0, "Kr–C": 2.0, "Molière": 10.1}, "of_the_methods_but_Hartree–Fock": {"spread_in_%_of_r²SCAN's_distance": 0.7, "against_ZBL": "all stop the atoms closer together"}}, {"energy_eV": 300, "distance_Å": {"r²SCAN": 0.751, "LDA": 0.748, "PBE0": 0.75, "ωB97M-V": 0.751, "Hartree–Fock": 0.753, "MP2": 0.751, "CCSD(T)": 0.751, "ZBL": 0.75, "Kr–C": 0.752, "Molière": 0.819}, "formulas'_errors_in_%_of_r²SCAN's_distance": {"ZBL": 0.0, "Kr–C": 0.2, "Molière": 9.1}, "of_the_methods_but_Hartree–Fock": {"spread_in_%_of_r²SCAN's_distance": 0.4, "against_ZBL": "they disagree on the sign"}}, {"energy_eV": 1000, "distance_Å": {"r²SCAN": 0.517, "LDA": 0.516, "PBE0": 0.517, "ωB97M-V": 0.518, "Hartree–Fock": 0.518, "MP2": 0.517, "CCSD(T)": 0.518, "ZBL": 0.515, "Kr–C": 0.518, "Molière": 0.554}, "formulas'_errors_in_%_of_r²SCAN's_distance": {"ZBL": -0.4, "Kr–C": 0.0, "Molière": 7.1}, "of_the_methods_but_Hartree–Fock": {"spread_in_%_of_r²SCAN's_distance": 0.2, "against_ZBL": "all stop the atoms farther apart"}}, {"energy_eV": 3000, "distance_Å": {"r²SCAN": 0.348, "LDA": 0.3474, "PBE0": 0.3479, "ωB97M-V": 0.348, "Hartree–Fock": 0.3484, "MP2": 0.3481, "CCSD(T)": 0.3482, "ZBL": 0.3453, "Kr–C": 0.3465, "Molière": 0.3552}, "formulas'_errors_in_%_of_r²SCAN's_distance": {"ZBL": -0.8, "Kr–C": -0.4, "Molière": 2.1}, "of_the_methods_but_Hartree–Fock": {"spread_in_%_of_r²SCAN's_distance": 0.2, "against_ZBL": "all stop the atoms farther apart"}}]}, "momentum_transfer_cross_section": {"about": "The classical scattering integral of 1 − cos θ over the impact area, at that energy in the centre-of-mass frame, by our own quadrature. A calculated curve counts only where it's positive, so the pair's attraction is left out. The nuclear stopping is the energy that the moving atom loses to one at rest, integrated over the impact area, and so is that area times half its loss in a head-on collision. It's for the elements' mean masses, and leaves out electronic stopping.", "values": [{"energy_eV": 100, "area_Å²": {"r²SCAN": 3.56, "LDA": 3.51, "PBE0": 3.56, "ωB97M-V": 3.56, "Hartree–Fock": 3.62, "MP2": 3.55, "CCSD(T)": 3.56, "ZBL": 3.8, "Kr–C": 3.79, "Molière": 4.36}, "formulas'_errors_in_%_of_r²SCAN's_area": {"ZBL": 6.9, "Kr–C": 6.6, "Molière": 22.6}, "nuclear_stopping": {"Al on Rh": {"energy_in_the_laboratory_eV": 126, "eV_Å²": {"r²SCAN": 148.0, "ZBL": 158.0}}, "Rh on Al": {"energy_in_the_laboratory_eV": 481, "eV_Å²": {"r²SCAN": 564.0, "ZBL": 603.0}}}}, {"energy_eV": 300, "area_Å²": {"r²SCAN": 2.18, "LDA": 2.16, "PBE0": 2.18, "ωB97M-V": 2.18, "Hartree–Fock": 2.19, "MP2": 2.18, "CCSD(T)": 2.19, "ZBL": 2.18, "Kr–C": 2.19, "Molière": 2.59}, "formulas'_errors_in_%_of_r²SCAN's_area": {"ZBL": -0.2, "Kr–C": 0.2, "Molière": 18.5}, "nuclear_stopping": {"Al on Rh": {"energy_in_the_laboratory_eV": 379, "eV_Å²": {"r²SCAN": 272.0, "ZBL": 271.0}}, "Rh on Al": {"energy_in_the_laboratory_eV": 1444, "eV_Å²": {"r²SCAN": 1040.0, "ZBL": 1040.0}}}}, {"energy_eV": 1000, "area_Å²": {"r²SCAN": 1.09, "LDA": 1.08, "PBE0": 1.09, "ωB97M-V": 1.09, "Hartree–Fock": 1.09, "MP2": 1.09, "CCSD(T)": 1.09, "ZBL": 1.07, "Kr–C": 1.08, "Molière": 1.27}, "formulas'_errors_in_%_of_r²SCAN's_area": {"ZBL": -1.1, "Kr–C": -0.3, "Molière": 17.0}, "nuclear_stopping": {"Al on Rh": {"energy_in_the_laboratory_eV": 1262, "eV_Å²": {"r²SCAN": 451.0, "ZBL": 446.0}}, "Rh on Al": {"energy_in_the_laboratory_eV": 4814, "eV_Å²": {"r²SCAN": 1720.0, "ZBL": 1700.0}}}}, {"energy_eV": 3000, "area_Å²": {"r²SCAN": 0.521, "LDA": 0.519, "PBE0": 0.521, "ωB97M-V": 0.521, "Hartree–Fock": 0.522, "MP2": 0.522, "CCSD(T)": 0.522, "ZBL": 0.509, "Kr–C": 0.514, "Molière": 0.566}, "formulas'_errors_in_%_of_r²SCAN's_area": {"ZBL": -2.4, "Kr–C": -1.4, "Molière": 8.7}, "nuclear_stopping": {"Al on Rh": {"energy_in_the_laboratory_eV": 3787, "eV_Å²": {"r²SCAN": 650.0, "ZBL": 634.0}}, "Rh on Al": {"energy_in_the_laboratory_eV": 14442, "eV_Å²": {"r²SCAN": 2480.0, "ZBL": 2420.0}}}}]}, "electronic_states": {"about": "In r²SCAN. The screening is the energy as a share of the bare nuclei's repulsion. The spin is the excess of electrons with one spin over those with the other, or 2S. Where S² is well over S(S + 1), the determinant mixes several spin states, and its spin needn't be the true ground state's. Other methods' spins are given where their lowest configuration's differs. A dipole is positive if the second atom's end is. The next configuration's energy is over the lowest's, and is given only where one that was run lies within 1 eV. It has to differ in its numbers of σ, π, δ or φ electrons, or of doubly filled orbitals.", "values": [{"distance_Å": 0.2, "screening": 0.252, "electrons": "24 σ, 26 π, 8 δ", "spin": 2, "S²": 2.04, "highest_filled_level_eV": -5.43, "dipole_D": -1.41, "starts_tried": 9}, {"distance_Å": 0.25, "screening": 0.193, "electrons": "24 σ, 26 π, 8 δ", "spin": 2, "S²": 2.03, "highest_filled_level_eV": -5.24, "dipole_D": -2.4, "next_configuration_eV": 0.94, "starts_tried": 10}, {"distance_Å": 0.3, "screening": 0.152, "electrons": "24 σ, 26 π, 8 δ", "spin": 2, "S²": 2.02, "highest_filled_level_eV": -5.08, "dipole_D": -3.17, "next_configuration_eV": 0.75, "starts_tried": 12}, {"distance_Å": 0.35, "screening": 0.123, "electrons": "24 σ, 26 π, 8 δ", "spin": 2, "S²": 2.03, "highest_filled_level_eV": -4.92, "dipole_D": -3.89, "next_configuration_eV": 0.62, "starts_tried": 16}, {"distance_Å": 0.4, "screening": 0.101, "electrons": "25 σ, 25 π, 8 δ", "spin": 2, "S²": 2.01, "highest_filled_level_eV": -4.35, "dipole_D": 0.0, "spin_in_other_methods": {"LDA": 0, "ωB97M-V": 0, "MP2": 0, "CCSD(T)": 0}, "next_configuration_eV": 0.19, "starts_tried": 14}, {"distance_Å": 0.45, "screening": 0.0814, "electrons": "25 σ, 25 π, 8 δ", "spin": 2, "S²": 2.01, "highest_filled_level_eV": -4.21, "dipole_D": 0.5, "spin_in_other_methods": {"LDA": 0, "PBE0": 0, "ωB97M-V": 0, "MP2": 0, "CCSD(T)": 0}, "next_configuration_eV": 0.01, "starts_tried": 12}, {"distance_Å": 0.5, "screening": 0.0659, "electrons": "25 σ, 25 π, 8 δ", "spin": 2, "S²": 2.01, "highest_filled_level_eV": -4.65, "dipole_D": 0.89, "spin_in_other_methods": {"MP2": 0, "CCSD(T)": 0}, "next_configuration_eV": 0.48, "starts_tried": 11}, {"distance_Å": 0.6, "screening": 0.0449, "electrons": "24 σ, 26 π, 8 δ", "spin": 2, "S²": 2.01, "highest_filled_level_eV": -5.42, "dipole_D": 2.58, "next_configuration_eV": 0.94, "starts_tried": 17}, {"distance_Å": 0.7, "screening": 0.0317, "electrons": "24 σ, 26 π, 8 δ", "spin": 2, "S²": 2.01, "highest_filled_level_eV": -5.43, "dipole_D": 2.01, "starts_tried": 12}, {"distance_Å": 0.8, "screening": 0.0227, "electrons": "24 σ, 26 π, 8 δ", "spin": 2, "S²": 2.01, "highest_filled_level_eV": -4.65, "dipole_D": 2.2, "next_configuration_eV": 0.59, "starts_tried": 12}, {"distance_Å": 0.9, "screening": 0.0161, "electrons": "25 σ, 25 π, 8 δ", "spin": 2, "S²": 2.01, "highest_filled_level_eV": -4.07, "dipole_D": 2.11, "next_configuration_eV": 0.45, "starts_tried": 12}, {"distance_Å": 1.0, "screening": 0.0112, "electrons": "25 σ, 25 π, 8 δ", "spin": 2, "S²": 2.01, "highest_filled_level_eV": -3.41, "dipole_D": 3.02, "spin_in_other_methods": {"LDA": 0, "PBE0": 0, "ωB97M-V": 0, "MP2": 0, "CCSD(T)": 0}, "next_configuration_eV": 0.11, "starts_tried": 12}, {"distance_Å": 1.1, "screening": 0.00753, "electrons": "26 σ, 24 π, 8 δ", "spin": 0, "S²": 0.0, "highest_filled_level_eV": -3.54, "dipole_D": 3.91, "spin_in_other_methods": {"Hartree–Fock": 2}, "next_configuration_eV": 0.8, "starts_tried": 9}, {"distance_Å": 1.2, "screening": 0.00492, "electrons": "26 σ, 24 π, 8 δ", "spin": 0, "S²": 0.0, "highest_filled_level_eV": -4.17, "dipole_D": 2.24, "starts_tried": 12}, {"distance_Å": 1.3, "screening": 0.00312, "electrons": "26 σ, 24 π, 8 δ", "spin": 0, "S²": 0.0, "highest_filled_level_eV": -4.66, "dipole_D": 1.16, "starts_tried": 15}, {"distance_Å": 1.4, "screening": 0.00187, "electrons": "26 σ, 24 π, 8 δ", "spin": 0, "S²": 0.0, "highest_filled_level_eV": -4.37, "dipole_D": 0.47, "starts_tried": 14}, {"distance_Å": 1.5, "screening": 0.000998, "electrons": "26 σ, 24 π, 8 δ", "spin": 0, "S²": 0.0, "highest_filled_level_eV": -4.04, "dipole_D": 0.13, "starts_tried": 14}, {"distance_Å": 1.6, "screening": 0.000382, "electrons": "26 σ, 24 π, 8 δ", "spin": 0, "S²": 0.0, "highest_filled_level_eV": -3.85, "dipole_D": 0.04, "next_configuration_eV": 0.92, "starts_tried": 14}, {"distance_Å": 1.8, "screening": -0.000352, "electrons": "26 σ, 24 π, 8 δ", "spin": 0, "S²": 0.0, "highest_filled_level_eV": -3.72, "dipole_D": 0.27, "spin_in_other_methods": {"Hartree–Fock": 2}, "next_configuration_eV": 0.37, "starts_tried": 17}, {"distance_Å": 2.0, "screening": -0.000679, "electrons": "26 σ, 24 π, 8 δ", "spin": 0, "S²": 0.0, "highest_filled_level_eV": -3.69, "dipole_D": 0.56, "spin_in_other_methods": {"Hartree–Fock": 2}, "next_configuration_eV": 0.01, "starts_tried": 17}]}, "convergence_with_the_basis": [{"distance_Å": 0.35, "r²SCAN_eV": {"double_zeta": 2991.4, "triple_zeta": 2958.7, "quadruple_zeta": 2956.0}, "triple_over_quadruple_in_%": 0.1}, {"distance_Å": 0.8, "r²SCAN_eV": {"double_zeta": 241.3, "triple_zeta": 238.8, "quadruple_zeta": 238.4}, "triple_over_quadruple_in_%": 0.2}, {"distance_Å": 1.2, "r²SCAN_eV": {"double_zeta": 35.07, "triple_zeta": 34.55, "quadruple_zeta": 34.51}, "triple_over_quadruple_in_%": 0.1}, {"distance_Å": 1.6, "r²SCAN_eV": {"double_zeta": 2.247, "triple_zeta": 2.014, "quadruple_zeta": 2.003}, "triple_over_quadruple_in_%": 0.5}], "against_VASP": {"about": "How close VASP's PAW files can come. These are other runs than those above: r²SCAN without spin and with Fermi smearing of 0.3 eV, for the pair and its atoms, so that both codes treat spin and occupations alike. The values are free energies. VASP had its PBE-made files, a cubic box of 11 Å and the stated cutoff. Its error is against PySCF with all electrons, and includes those of its frozen cores, its overlapping spheres, its cutoff and its box, and that of PySCF's basis. The box's reached 3.5% in tests with Cs, at 3 eV. VASP's error is given as a percentage only where the all-electron repulsion is over 3 eV. A null is a run that didn't converge or finish, as VASP's may not where its spheres overlap far.", "values": [{"distance_Å": 0.8, "all_electrons_eV": 238.9, "VASP_eV": {"Al and Rh at 400 eV": 48.18, "Al and Rh_pv at 400 eV": 77.08, "Al_sv_GW and Rh_sv_GW at 900 eV": null}, "error_in_%": {"Al and Rh at 400 eV": -79.8, "Al and Rh_pv at 400 eV": -67.7}}, {"distance_Å": 0.9, "all_electrons_eV": 150.9, "VASP_eV": {"Al and Rh at 400 eV": 33.73, "Al and Rh_pv at 400 eV": 53.21, "Al_sv_GW and Rh_sv_GW at 900 eV": null}, "error_in_%": {"Al and Rh at 400 eV": -77.6, "Al and Rh_pv at 400 eV": -64.7}}, {"distance_Å": 1.0, "all_electrons_eV": 94.16, "VASP_eV": {"Al and Rh at 400 eV": 25.15, "Al and Rh_pv at 400 eV": 39.0, "Al_sv_GW and Rh_sv_GW at 900 eV": 44.1}, "error_in_%": {"Al and Rh at 400 eV": -73.3, "Al and Rh_pv at 400 eV": -58.6, "Al_sv_GW and Rh_sv_GW at 900 eV": -53.2}}, {"distance_Å": 1.1, "all_electrons_eV": 57.57, "VASP_eV": {"Al and Rh at 400 eV": 19.42, "Al and Rh_pv at 400 eV": 29.36, "Al_sv_GW and Rh_sv_GW at 900 eV": 39.59}, "error_in_%": {"Al and Rh at 400 eV": -66.3, "Al and Rh_pv at 400 eV": -49.0, "Al_sv_GW and Rh_sv_GW at 900 eV": -31.2}}, {"distance_Å": 1.2, "all_electrons_eV": 34.54, "VASP_eV": {"Al and Rh at 400 eV": 14.85, "Al and Rh_pv at 400 eV": 21.64, "Al_sv_GW and Rh_sv_GW at 900 eV": 30.05}, "error_in_%": {"Al and Rh at 400 eV": -57.0, "Al and Rh_pv at 400 eV": -37.3, "Al_sv_GW and Rh_sv_GW at 900 eV": -13.0}}, {"distance_Å": 1.3, "all_electrons_eV": 20.21, "VASP_eV": {"Al and Rh at 400 eV": 10.78, "Al and Rh_pv at 400 eV": 15.05, "Al_sv_GW and Rh_sv_GW at 900 eV": 19.97}, "error_in_%": {"Al and Rh at 400 eV": -46.7, "Al and Rh_pv at 400 eV": -25.6, "Al_sv_GW and Rh_sv_GW at 900 eV": -1.2}}, {"distance_Å": 1.4, "all_electrons_eV": 11.24, "VASP_eV": {"Al and Rh at 400 eV": 7.109, "Al and Rh_pv at 400 eV": 9.533, "Al_sv_GW and Rh_sv_GW at 900 eV": 11.51}, "error_in_%": {"Al and Rh at 400 eV": -36.7, "Al and Rh_pv at 400 eV": -15.2, "Al_sv_GW and Rh_sv_GW at 900 eV": 2.5}}, {"distance_Å": 1.5, "all_electrons_eV": 5.541, "VASP_eV": {"Al and Rh at 400 eV": 3.935, "Al and Rh_pv at 400 eV": 5.165, "Al_sv_GW and Rh_sv_GW at 900 eV": 5.739}, "error_in_%": {"Al and Rh at 400 eV": -29.0, "Al and Rh_pv at 400 eV": -6.8, "Al_sv_GW and Rh_sv_GW at 900 eV": 3.6}}, {"distance_Å": 1.6, "all_electrons_eV": 1.897, "VASP_eV": {"Al and Rh at 400 eV": 1.362, "Al and Rh_pv at 400 eV": 1.914, "Al_sv_GW and Rh_sv_GW at 900 eV": 2.003}}, {"distance_Å": 1.8, "all_electrons_eV": -1.874, "VASP_eV": {"Al and Rh at 400 eV": -1.89, "Al and Rh_pv at 400 eV": -1.816, "Al_sv_GW and Rh_sv_GW at 900 eV": -1.849}}, {"distance_Å": 2.0, "all_electrons_eV": -3.189, "VASP_eV": {"Al and Rh at 400 eV": -3.178, "Al and Rh_pv at 400 eV": -3.172, "Al_sv_GW and Rh_sv_GW at 900 eV": -3.186}}]}, "run_times": ["a free atom's levels in PySCF, in r²SCAN and then Hartree–Fock, to choose its frozen core, 2 runs (1 atoms): 2 to 23 s each on 16 vCPUs (AMD EPYC).", "all-electron runs of a free atom in PySCF: a search of its configurations in r²SCAN, and then LDA, PBE0, ωB97M-V, Hartree–Fock, MP2 and CCSD(T), 2 runs (1 atoms): 10 to 159 s each on 16 vCPUs (AMD EPYC, Intel Xeon).", "all-electron runs of the pair at each distance in PySCF: a search of its configurations in r²SCAN, and then LDA, PBE0, ωB97M-V, Hartree–Fock, MP2 and CCSD(T) (2 atoms): 2,322 s on 32 vCPUs (AMD EPYC).", "a search of the pair's configurations, in all-electron Hartree–Fock in PySCF (2 atoms): 741 s on 16 vCPUs (Intel Xeon).", "all-electron runs of a free atom in PySCF, from each high-spin filling of its s and d orbitals: r²SCAN, LDA, PBE0, ωB97M-V, Hartree–Fock, MP2 and CCSD(T) (1 atoms): 159 s on 16 vCPUs (AMD EPYC).", "all-electron r²SCAN single points without spin in PySCF, of the pair and its atoms (2 atoms): 91 s on 16 vCPUs (AMD EPYC)."]}